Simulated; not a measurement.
{"solid": "Al3Ta", "about": "A candidate conductor for atomic layer deposition. It was relaxed from a database's structure, with no shaking. No other forms were searched, so this needn't be the lowest or the usual one.", "method": "Plane-wave PAW DFT, with no Hubbard U or spin–orbit coupling. rev-vdW-DF2 made the structures, and the other functionals are single points on those. Each energy had a search for lower electronic states, and is extrapolated to no smearing. optB88-vdW is close kin to rev-vdW-DF2, so their agreement shows little, and RPBE has no dispersion, which leaves layered and molecular crystals strained or unbound. Every functional's thermal terms come from rev-vdW-DF2's harmonic phonons (by phonopy), at a fixed volume, with no electronic, magnetic or configurational entropy. Melting, sublimation and other changes of phase are ignored.", "lab_check": "Against 26 measured enthalpies of formation of silicides and aluminides, the mean absolute error was 0.032 eV an atom (5.9% of the mean size) in rev-vdW-DF2, 0.046 (8.6%) in r²SCAN+rVV10, 0.049 (9.1%) in optB88-vdW and 0.026 (4.8%) in RPBE. In rev-vdW-DF2, 226 differences between them of over 0.1 eV an atom (0.29 on average) were 15% off, and 100% had the right sign. So rev-vdW-DF2 met our pass mark (0.07 eV an atom and 15%, with differences under 50% off and 85% right in sign). Other solids weren't checked.", "formation_in_eV_an_atom": {"from": "solid Al and solid Ta", "static_energy": {"rev-vdW-DF2": -0.316, "r²SCAN+rVV10": -0.367, "optB88-vdW": -0.321, "RPBE": -0.311}, "agreement_on_that": "The methods agree on the sign, and range over 0.06 eV an atom, or 17% of their mean.", "enthalpy_at_298_K": {"rev-vdW-DF2": -0.312, "r²SCAN+rVV10": -0.363, "optB88-vdW": -0.316, "RPBE": -0.307}, "free_energy_at_200_°C": {"rev-vdW-DF2": -0.278, "r²SCAN+rVV10": -0.329, "optB88-vdW": -0.283, "RPBE": -0.273}, "free_energy_at_300_°C": {"rev-vdW-DF2": -0.271, "r²SCAN+rVV10": -0.322, "optB88-vdW": -0.275, "RPBE": -0.266}, "free_energy_at_400_°C": {"rev-vdW-DF2": -0.263, "r²SCAN+rVV10": -0.314, "optB88-vdW": -0.268, "RPBE": -0.259}}, "in_rev-vdW-DF2": {"space_group": "I4/mmm (139)", "volume_in_Å³_an_atom": 15.81, "shortest_distances_in_Å": {"Al–Al": 2.72, "Al–Ta": 2.72}, "structure": {"cell": {"a_Å": 3.846, "b_Å": 3.846, "c_Å": 5.067, "alpha": 112.305, "beta": 112.305, "gamma": 90.0}, "fractional_positions": "Ta 0.0000 0.0000 0.0000; Al 0.5000 0.5000 0.0000; Al 0.2500 0.7500 0.5000; Al 0.7500 0.2500 0.5000"}, "phonons": {"atoms_in_the_supercell": 64, "highest_in_cm⁻¹_with_no_LO–TO_splitting": 390, "zero_point_energy_in_eV_an_atom": 0.045, "entropy_at_298_K_in_J/K_a_mole_of_formula_units": 98.7}}, "relaxed_in_each_other_functional": {"r²SCAN+rVV10": {"volume_changes_by_percent": -1.6}, "optB88-vdW": {"volume_changes_by_percent": 0.6}, "RPBE": {"volume_changes_by_percent": 2.7}}, "run_times": ["rev-vdW-DF2 relaxation of a crystal (4 atoms): 8 s on 16 vCPUs (AMD EPYC).", "rev-vdW-DF2 single point, with a search for lower electronic states (4 atoms): 8 s on 16 vCPUs (AMD EPYC).", "r²SCAN+rVV10 single point, with a search for lower electronic states (4 atoms): 13 s on 16 vCPUs (AMD EPYC).", "optB88-vdW single point, with a search for lower electronic states (4 atoms): 11 s on 16 vCPUs (AMD EPYC).", "RPBE single point, with a search for lower electronic states (4 atoms): 8 s on 16 vCPUs (AMD EPYC).", "rev-vdW-DF2 forces for phonopy's finite displacements, in the DFT code (64 atoms): 235 s on 16 vCPUs (AMD EPYC).", "r²SCAN+rVV10 relaxation of a crystal (4 atoms): 9 s on 16 vCPUs (AMD EPYC).", "optB88-vdW relaxation of a crystal (4 atoms): 6 s on 16 vCPUs (AMD EPYC).", "RPBE relaxation of a crystal (4 atoms): 9 s on 16 vCPUs (AMD EPYC)."]}